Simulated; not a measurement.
{"material": "Ta₃Sn on 4H-SiC(0001)", "family": "contacts to silicon carbide", "design": {"semiconductor": "4H-SiC", "face": "(0001)", "contact": "Ta3Sn"}, "name": "Ta₃Sn on 4H-SiC(0001)", "semiconductor": "4H-SiC", "semiconductor_face": "(0001)", "contact": "Ta3Sn", "contact_structure": "relaxed from COD 4123983", "contact_space_group": "Pm-3n", "spin": "none, so any magnetic order is left out", "terminating_element": null, "segregated_element": null, "method": "Periodic cells of alternating semiconductor and contact, each with two interfaces and its own orientation of the contact, which takes the strain. The learned potential PET-MAD chose each cell's endings and arrangement. Our DFT code then relaxed all but the semiconductor's middle in r²SCAN (PAW, 480 eV). A barrier joins r²SCAN's Fermi level to the bulk's HSE06 band edges through the electrostatic potential in that middle, with spin–orbit coupling in the valence edge. It is the named face's, and the interface energy is the mean of that face's and the opposite one's. The interface energy is against the bulk semiconductor and the strained contact, whose strain energy is the learned potential's, at the chemical potentials given, which are in the middle of any range that is left free, and against the pure element for any added atoms. That with no reservoir has each cell at the potentials that favour it least, of those that the two crystals allow. A relaxation has settled once its forces are under 0.12 eV/Å and the next step promises under 0.03 eV, or once they are under 0.35 eV/Å and two steps have gained under 0.03 eV.", "check_against_measurements": {"summary": "This method failed its comparison with measurements on such contacts. Against 8 published barriers of cleanly laid or reacted contacts on bare 6H-SiC, it was 0.39 eV off (root mean square), and 0.18 eV too high on average. Seven more, on oxygen-covered 3C-SiC, were 0.71 eV too low. Over all 15, the difference between two contacts was 0.51 eV off, which is worse than the 0.41 eV of predicting none, and had the right sign in only 12 of 23 pairs that differ by 0.2 eV or more. Most compounds, and interface energies, are unchecked. The calculated gaps are 0.11 to 0.14 eV under the measured ones in Hara's thesis (Kyoto University). So these values are this method's, and aren't known to be a real contact's.", "properties": {}}, "notes": ["with one cell, the barrier is that of the arrangement found, and another search could give a different one", "on this polar face the barrier is rough, as the potential's slope in the semiconductor's middle is followed in a straight line to the face", "every interface is clean and at 0 K; the search lets the outer 3 to 4 Å of each crystal mix, which for a reactive metal can take up most or all of the contact, as that may be only 11 Å thick", "the search is short and can miss the lowest arrangement, and the barriers have no image lowering or band bending", "the k-mesh is shifted to leave out the zone's centre, so states at a band's very edge aren't sampled; a negative barrier means that the Fermi level lies in the band, and its size is rough", "VASP supplied the band edges' small steps from the k-mesh to the true extrema, and the spin–orbit shift", "the search could add or remove outer atoms, so the element that meets the contact needn't be the one that usually ends this face"], "electron_barrier_eV": 0.78, "hole_barrier_eV": 2.36, "hse06_band_gap_eV": 3.14, "interface_energy_J_per_m2": 1.54, "interface_energy_with_no_reservoir_J_per_m2": 1.93, "values_are": "means over the cells", "cells_without_a_result": 0, "barrier_standard_error_eV": 0.27, "barrier_standard_error_is": "from the 0.27 eV by which such a contact's cells usually scatter", "chemical_potentials_against_the_elements_eV": {"Si": -0.36, "C": -0.36, "Ta": -0.08, "Sn": -0.23}, "cells": [{"contact_face": "(210)", "contact_strains_percent": [3.9, 0.6], "area_angstrom2": 65.5, "formula": "C72Si80Sn11Ta37", "electron_barrier_eV": 0.78, "hole_barrier_eV": 2.36, "interface_energy_J_per_m2": 1.54, "rough_electron_barrier_at_the_opposite_face_eV": 1.66, "k_mesh": [6, 2, 1], "largest_force_eV_per_angstrom": 0.08, "relaxation_settled": true, "thickest_mixed_layer_angstrom": 1.2, "contact_atoms": 48, "contact_atoms_over_3.6_angstrom_from_the_semiconductors": 30, "structure_from_the_learned_potential": {"lattice_angstrom": [[0.0, 5.327, 0.0], [-12.303, 0.0, 0.0], [5.499, -2.269, 38.546]], "species": ["Ta", "Ta", "Ta", "Sn", "Ta", "Ta", "Sn", "Ta", "Sn", "Ta", "Ta", "Ta", "Ta", "Ta", "Si", "Ta", "Si", "Si", "Si", "Si", "Si", "Si", "Si", "C", "C", "C", "C", "C", "C", "C", "C", "Si", "Si", "Si", "Si", "Si", "Si", "Si", "Si", "C", "C", "C", "C", "C", "C", "C", "C", "Si", "Si", "Si", "Si", "Si", "Si", "Si", "Si", "C", "C", "C", "C", "C", "C", "C", "C", "Si", "Si", "Si", "Si", "Si", "Si", "Si", "Si", "C", "C", "C", "C", "C", "C", "C", "C", "Si", "Si", "Si", "Si", "Si", "Si", "Si", "Si", "C", "C", "C", "C", "C", "C", "C", "C", "Si", "Si", "Si", "Si", "Si", "Si", "Si", "Si", "C", "C", "C", "C", "C", "C", "C", "C", "Si", "Si", "Si", "Si", "Si", "Si", "Si", "Si", "C", "C", "C", "C", "C", "C", "C", "C", "Si", "Si", "Si", "Si", "Si", "Si", "Si", "Si", "C", "C", "C", "C", "C", "C", "C", "C", "Si", "Si", "Si", "Si", "Si", "Si", "Si", "Si", "C", "C", "C", "C", "C", "C", "C", "C", "Si", "Si", "Si", "Si", "Si", "Si", "Si", "Si", "Ta", "Ta", "Ta", "Ta", "Ta", "Ta", "Sn", "Sn", "Ta", "Sn", "Ta", "Ta", "Ta", "Ta", "Ta", "Sn", "Ta", "Ta", "Ta", "Ta", "Sn", "Ta", "Ta", "Sn", "Ta", "Ta", "Ta", "Ta", "Sn", "Ta", "Ta", "Sn", "Ta"], "cartesian_positions_angstrom": [[-4.722, 0.605, -16.805], [-8.002, 1.99, -16.805], [-4.759, 3.31, -16.782], [-11.01, 2.058, -16.796], [-1.696, 2.021, -16.654], [-9.723, 4.668, -16.273], [-2.306, 4.697, -15.501], [-7.371, 4.537, -14.994], [-6.099, 1.833, -14.696], [-12.054, 0.795, -14.405], [-12.176, 3.451, -14.36], [-9.315, 1.846, -14.318], [-3.152, 1.995, -14.265], [-4.799, 4.496, -13.959], [-9.824, 4.457, -13.73], [-7.511, 2.966, -12.505], [-1.38, 2.363, -12.399], [-10.836, 2.46, -12.377], [-0.584, 5.07, -12.274], [-2.995, 0.052, -12.244], [-4.783, 2.604, -12.205], [-8.609, 0.344, -12.184], [-6.264, 0.252, -12.14], [-10.774, 2.622, -10.482], [-1.531, 2.602, -10.47], [-0.044, 5.254, -10.444], [-9.195, 0.051, -10.391], [-3.106, 5.325, -10.353], [-4.606, 2.668, -10.328], [-7.683, 2.72, -10.338], [-6.142, 0.048, -10.272], [-10.762, 4.431, -9.878], [-0.008, 1.72, -9.82], [-1.565, 4.387, -9.782], [-9.206, 1.815, -9.77], [-3.073, 1.763, -9.764], [-4.624, 4.454, -9.73], [-7.682, 4.468, -9.713], [-6.166, 1.823, -9.698], [-10.764, 4.429, -7.951], [-12.302, 1.752, -7.924], [-1.542, 4.41, -7.894], [-3.067, 1.772, -7.876], [-9.237, 1.786, -7.879], [-4.612, 4.441, -7.846], [-7.695, 4.456, -7.835], [-6.152, 1.796, -7.824], [-12.295, 3.535, -7.28], [-10.765, 0.874, -7.273], [-1.534, 0.869, -7.26], [-9.236, 3.558, -7.247], [-3.076, 3.543, -7.231], [-4.611, 0.893, -7.224], [-7.696, 0.904, -7.221], [-6.155, 3.568, -7.207], [-12.298, 3.543, -5.374], [-1.532, 0.88, -5.362], [-9.234, 3.554, -5.352], [-10.767, 0.879, -5.368], [-6.152, 3.561, -5.326], [-7.694, 0.896, -5.335], [-3.072, 3.548, -5.342], [-4.61, 0.891, -5.336], [-10.769, 4.436, -4.729], [-12.3, 1.77, -4.734], [-7.696, 4.444, -4.719], [-9.234, 1.777, -4.725], [-4.61, 4.441, -4.716], [-6.152, 1.78, -4.717], [-1.531, 4.433, -4.73], [-3.07, 1.772, -4.722], [-10.765, 4.44, -2.836], [-12.303, 1.776, -2.836], [-7.69, 4.44, -2.836], [-9.227, 1.776, -2.836], [-4.614, 4.44, -2.836], [-6.152, 1.776, -2.836], [-1.538, 4.44, -2.836], [-3.076, 1.776, -2.836], [-9.227, 5.327, -2.205], [-10.765, 2.664, -2.205], [-6.152, 5.327, -2.205], [-7.69, 2.664, -2.205], [-3.076, 5.327, -2.205], [-4.614, 2.664, -2.205], [0.0, 0.0, -2.205], [-1.538, 2.664, -2.205], [-9.227, 5.327, -0.312], [-10.765, 2.664, -0.312], [-6.152, 5.327, -0.312], [-7.69, 2.664, -0.312], [-3.076, 5.327, -0.312], [-4.614, 2.664, -0.312], [0.0, 0.0, -0.312], [-1.538, 2.664, -0.312], [-10.765, 4.44, 0.312], [-12.303, 1.776, 0.312], [-7.69, 4.44, 0.312], [-9.227, 1.776, 0.312], [-4.614, 4.44, 0.312], [-6.152, 1.776, 0.312], [-1.538, 4.44, 0.312], [-3.076, 1.776, 0.312], [-10.765, 4.44, 2.199], [-12.303, 1.776, 2.199], [-7.69, 4.44, 2.199], [-9.227, 1.776, 2.199], [-4.614, 4.44, 2.199], [-6.152, 1.776, 2.199], [-1.538, 4.44, 2.199], [-3.076, 1.776, 2.199], [-12.303, 3.552, 2.83], [-1.538, 0.888, 2.83], [-9.227, 3.552, 2.83], [-10.765, 0.888, 2.83], [-6.152, 3.552, 2.83], [-7.69, 0.888, 2.83], [-3.076, 3.552, 2.83], [-4.614, 0.888, 2.83], [-12.3, 3.556, 4.728], [-1.536, 0.891, 4.728], [-9.223, 3.549, 4.735], [-10.762, 0.889, 4.733], [-6.154, 3.553, 4.735], [-7.689, 0.886, 4.736], [-3.079, 3.554, 4.727], [-4.616, 0.891, 4.73], [-10.757, 4.439, 5.345], [-12.301, 1.782, 5.34], [-7.689, 4.44, 5.359], [-9.224, 1.774, 5.355], [-4.617, 4.443, 5.346], [-6.155, 1.776, 5.352], [-1.54, 4.44, 5.337], [-3.076, 1.777, 5.341], [-1.542, 4.437, 7.23], [-12.299, 1.782, 7.235], [-3.076, 1.775, 7.236], [-4.619, 4.446, 7.243], [-10.754, 4.438, 7.244], [-6.156, 1.778, 7.253], [-9.222, 1.774, 7.263], [-7.688, 4.443, 7.27], [-12.302, 5.326, 7.828], [-1.54, 2.662, 7.852], [-3.079, 5.328, 7.852], [-10.761, 2.664, 7.864], [-4.613, 2.669, 7.857], [-6.146, 0.008, 7.886], [-7.687, 2.666, 7.89], [-9.228, 5.329, 7.89], [-12.302, 5.324, 9.703], [-4.612, 2.673, 9.746], [-1.542, 2.655, 9.753], [-3.087, 5.325, 9.756], [-10.758, 2.664, 9.779], [-6.144, 0.017, 9.8], [-7.691, 2.674, 9.803], [-9.235, 5.33, 9.819], [-12.293, 1.755, 10.338], [-1.535, 4.452, 10.33], [-3.107, 1.772, 10.37], [-10.797, 4.436, 10.387], [-6.121, 1.809, 10.402], [-7.675, 4.456, 10.399], [-4.608, 4.421, 10.405], [-9.232, 1.788, 10.434], [-1.549, 2.636, 12.26], [-6.085, 0.102, 12.378], [-3.066, 5.292, 12.384], [-7.562, 2.693, 12.424], [-9.288, 5.273, 12.431], [-10.916, 2.685, 12.483], [-0.145, 0.002, 12.849], [-4.344, 2.594, 13.415], [-9.146, 2.245, 14.519], [-7.648, 4.824, 14.815], [-4.574, 5.216, 14.827], [-1.739, 3.818, 14.866], [-10.626, 4.993, 14.905], [-1.87, 1.187, 14.893], [-6.582, 2.184, 15.369], [-11.608, 2.39, 15.978], [-4.134, 2.418, 16.489], [-12.158, 5.057, 17.14], [-9.09, 3.686, 17.152], [-9.043, 1.011, 17.13], [-2.907, 5.075, 17.239], [-5.942, 5.053, 17.152], [-1.674, 2.413, 17.706], [-6.614, 2.392, 18.305], [-11.565, 2.376, 18.936], [-7.318, 5.056, 19.471], [-4.183, 3.72, 19.494], [-4.195, 1.069, 19.484], [-10.304, 5.046, 19.47], [-1.033, 5.029, 19.501], [-9.105, 2.378, 20.072], [-1.72, 2.369, 20.626], [-6.717, 2.452, 21.253]]}, "structure_relaxed_in_r2scan": {"lattice_angstrom": [[0.0, 5.327, 0.0], [-12.303, 0.0, 0.0], [5.396, -2.173, 38.581]], "species": ["Ta", "Ta", "Ta", "Sn", "Ta", "Ta", "Sn", "Ta", "Sn", "Ta", "Ta", "Ta", "Ta", "Ta", "Si", "Ta", "Si", "Si", "Si", "Si", "Si", "Si", "Si", "C", "C", "C", "C", "C", "C", "C", "C", "Si", "Si", "Si", "Si", "Si", "Si", "Si", "Si", "C", "C", "C", "C", "C", "C", "C", "C", "Si", "Si", "Si", "Si", "Si", "Si", "Si", "Si", "C", "C", "C", "C", "C", "C", "C", "C", "Si", "Si", "Si", "Si", "Si", "Si", "Si", "Si", "C", "C", "C", "C", "C", "C", "C", "C", "Si", "Si", "Si", "Si", "Si", "Si", "Si", "Si", "C", "C", "C", "C", "C", "C", "C", "C", "Si", "Si", "Si", "Si", "Si", "Si", "Si", "Si", "C", "C", "C", "C", "C", "C", "C", "C", "Si", "Si", "Si", "Si", "Si", "Si", "Si", "Si", "C", "C", "C", "C", "C", "C", "C", "C", "Si", "Si", "Si", "Si", "Si", "Si", "Si", "Si", "C", "C", "C", "C", "C", "C", "C", "C", "Si", "Si", "Si", "Si", "Si", "Si", "Si", "Si", "C", "C", "C", "C", "C", "C", "C", "C", "Si", "Si", "Si", "Si", "Si", "Si", "Si", "Si", "Ta", "Ta", "Ta", "Ta", "Ta", "Ta", "Sn", "Sn", "Ta", "Sn", "Ta", "Ta", "Ta", "Ta", "Ta", "Sn", "Ta", "Ta", "Ta", "Ta", "Sn", "Ta", "Ta", "Sn", "Ta", "Ta", "Ta", "Ta", "Sn", "Ta", "Ta", "Sn", "Ta"], "cartesian_positions_angstrom": [[-4.627, 0.497, -16.81], [-7.948, 1.9, -16.86], [-4.695, 3.191, -16.819], [-10.926, 1.953, -16.833], [-1.63, 1.879, -16.649], [-9.634, 4.573, -16.347], [-2.268, 4.544, -15.526], [-7.294, 4.408, -15.076], [-6.051, 1.718, -14.736], [-12.026, 0.61, -14.528], [-12.138, 3.288, -14.371], [-9.232, 1.718, -14.338], [-3.066, 1.872, -14.186], [-4.776, 4.332, -13.97], [-9.724, 4.344, -13.802], [-7.457, 2.878, -12.552], [-1.637, 2.901, -12.321], [-10.755, 2.431, -12.397], [-0.554, 5.056, -12.319], [-3.005, 0.004, -12.251], [-4.779, 2.478, -12.193], [-8.582, 0.266, -12.19], [-6.22, 0.159, -12.134], [-10.764, 2.626, -10.5], [-1.559, 2.662, -10.426], [-0.05, 5.288, -10.477], [-9.187, 0.034, -10.398], [-3.099, 5.326, -10.352], [-4.605, 2.643, -10.326], [-7.681, 2.699, -10.353], [-6.133, 0.016, -10.26], [-10.763, 4.438, -9.9], [-0.02, 1.753, -9.852], [-1.561, 4.424, -9.748], [-9.205, 1.8, -9.781], [-3.076, 1.763, -9.75], [-4.616, 4.435, -9.731], [-7.675, 4.44, -9.715], [-6.168, 1.797, -9.704], [-10.764, 4.431, -7.96], [-12.302, 1.764, -7.934], [-1.542, 4.432, -7.87], [-3.071, 1.779, -7.861], [-9.237, 1.786, -7.884], [-4.61, 4.436, -7.843], [-7.696, 4.452, -7.833], [-6.155, 1.788, -7.825], [-12.294, 3.544, -7.287], [-10.767, 0.877, -7.288], [-1.534, 0.887, -7.258], [-9.238, 3.558, -7.256], [-3.076, 3.549, -7.226], [-4.613, 0.89, -7.227], [-7.699, 0.899, -7.229], [-6.154, 3.561, -7.216], [-12.298, 3.544, -5.374], [-1.533, 0.887, -5.357], [-9.236, 3.553, -5.353], [-10.771, 0.882, -5.372], [-6.154, 3.561, -5.33], [-7.696, 0.896, -5.338], [-3.076, 3.552, -5.335], [-4.614, 0.895, -5.335], [-10.768, 4.438, -4.736], [-12.301, 1.772, -4.736], [-7.697, 4.445, -4.725], [-9.235, 1.776, -4.732], [-4.614, 4.446, -4.719], [-6.157, 1.782, -4.721], [-1.532, 4.437, -4.733], [-3.072, 1.775, -4.724], [-10.765, 4.44, -2.836], [-12.303, 1.776, -2.836], [-7.69, 4.44, -2.836], [-9.227, 1.776, -2.836], [-4.614, 4.44, -2.836], [-6.152, 1.776, -2.836], [-1.538, 4.44, -2.836], [-3.076, 1.776, -2.836], [-9.227, 5.327, -2.205], [-10.765, 2.664, -2.205], [-6.152, 5.327, -2.205], [-7.69, 2.664, -2.205], [-3.076, 5.327, -2.205], [-4.614, 2.664, -2.205], [0.0, 0.0, -2.205], [-1.538, 2.664, -2.205], [-9.227, 5.327, -0.312], [-10.765, 2.664, -0.312], [-6.152, 5.327, -0.312], [-7.69, 2.664, -0.312], [-3.076, 5.327, -0.312], [-4.614, 2.664, -0.312], [0.0, 0.0, -0.312], [-1.538, 2.664, -0.312], [-10.765, 4.44, 0.312], [-12.303, 1.776, 0.312], [-7.69, 4.44, 0.312], [-9.227, 1.776, 0.312], [-4.614, 4.44, 0.312], [-6.152, 1.776, 0.312], [-1.538, 4.44, 0.312], [-3.076, 1.776, 0.312], [-10.765, 4.44, 2.199], [-12.303, 1.776, 2.199], [-7.69, 4.44, 2.199], [-9.227, 1.776, 2.199], [-4.614, 4.44, 2.199], [-6.152, 1.776, 2.199], [-1.538, 4.44, 2.199], [-3.076, 1.776, 2.199], [-12.303, 3.552, 2.83], [-1.538, 0.888, 2.83], [-9.227, 3.552, 2.83], [-10.765, 0.888, 2.83], [-6.152, 3.552, 2.83], [-7.69, 0.888, 2.83], [-3.076, 3.552, 2.83], [-4.614, 0.888, 2.83], [-12.299, 3.553, 4.726], [-1.539, 0.886, 4.726], [-9.221, 3.549, 4.731], [-10.762, 0.89, 4.729], [-6.153, 3.549, 4.733], [-7.687, 0.884, 4.732], [-3.08, 3.553, 4.725], [-4.615, 0.888, 4.729], [-10.756, 4.44, 5.342], [-12.305, 1.778, 5.34], [-7.687, 4.439, 5.362], [-9.222, 1.773, 5.351], [-4.618, 4.441, 5.349], [-6.153, 1.774, 5.356], [-1.541, 4.435, 5.341], [-3.076, 1.777, 5.345], [-1.542, 4.434, 7.232], [-12.307, 1.778, 7.23], [-3.074, 1.779, 7.239], [-4.621, 4.445, 7.24], [-10.757, 4.437, 7.233], [-6.157, 1.778, 7.252], [-9.223, 1.772, 7.253], [-7.69, 4.446, 7.27], [-12.301, 5.322, 7.836], [-1.539, 2.662, 7.872], [-3.082, 5.327, 7.854], [-10.765, 2.661, 7.848], [-4.615, 2.67, 7.866], [-6.145, 0.008, 7.89], [-7.691, 2.668, 7.89], [-9.233, 5.329, 7.894], [-12.299, 5.307, 9.702], [-4.611, 2.672, 9.742], [-1.535, 2.643, 9.786], [-3.087, 5.32, 9.746], [-10.76, 2.649, 9.741], [-6.137, 0.022, 9.795], [-7.692, 2.675, 9.787], [-9.238, 5.327, 9.816], [-12.269, 1.728, 10.36], [-1.534, 4.454, 10.35], [-3.127, 1.757, 10.407], [-10.806, 4.405, 10.398], [-6.119, 1.818, 10.412], [-7.667, 4.457, 10.429], [-4.605, 4.408, 10.445], [-9.238, 1.795, 10.454], [-1.517, 2.636, 12.263], [-6.09, 0.118, 12.406], [-3.051, 5.269, 12.42], [-7.552, 2.709, 12.429], [-9.31, 5.294, 12.412], [-10.959, 2.657, 12.584], [-0.135, -0.034, 12.867], [-4.223, 2.52, 13.571], [-9.122, 2.248, 14.562], [-7.654, 4.819, 14.824], [-4.567, 5.158, 14.815], [-1.655, 3.802, 14.878], [-10.592, 4.989, 14.912], [-1.857, 1.156, 14.904], [-6.538, 2.148, 15.332], [-11.576, 2.366, 16.014], [-4.15, 2.403, 16.566], [-12.171, 5.042, 17.122], [-9.067, 3.656, 17.2], [-9.034, 0.999, 17.165], [-2.909, 5.042, 17.227], [-5.908, 4.992, 17.182], [-1.662, 2.366, 17.679], [-6.618, 2.33, 18.321], [-11.573, 2.348, 18.977], [-7.351, 4.989, 19.474], [-4.218, 3.686, 19.488], [-4.193, 1.024, 19.469], [-10.325, 5.008, 19.481], [-1.028, 5.015, 19.497], [-9.102, 2.344, 20.047], [-1.733, 2.361, 20.603], [-6.754, 2.437, 21.295]]}}], "notes_on_the_results": {"notes": ["the search could add or remove atoms at the chemical potentials given, as if from a reservoir, and the interface energy includes what that gained; had the two crystals been their only source, with pure elements left over, the same cells would give 1.93 J/m², or less if those elements reacted in turn"]}, "run_times": ["structure search with the learned potential PET-MAD (200 atoms): 1,168 s on 16 vCPUs (AMD EPYC).", "r²SCAN relaxation in our DFT code (200 atoms): 809 s on 16 vCPUs (AMD EPYC).", "r²SCAN single point in our DFT code (200 atoms): 1,023 s on 16 vCPUs (Intel Xeon)."]}